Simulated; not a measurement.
{"formula": "Rb(O2)2", "space_group": "Cmce", "property": "electric field gradients and quadrupole couplings", "method": {"name": "r²SCAN", "program": "dft", "known_error": "In our tests on 74 crystals, none a known magnet or with a U, 83 quadrupole couplings lay typically 10% from the measured ones, but small ones can be far off, and in four salts with nearly degenerate d orbitals Fe's Mössbauer splittings were mostly 1.6 to 3 times too large."}, "notes": ["The gradients are for atoms at rest. Vzz is the tensor's principal value of largest size. A coupling is the size of eQVzz/h, for the isotope's tabulated quadrupole moment Q (Stone, IAEA, INDC(NDS)-0833, 2021).", "The gradients are those of the magnetic state, whose order, uneven filling of the orbitals or slight distortion can give a site a gradient or an asymmetry that the structure's symmetry forbids. Where it makes a site's atoms differ, the largest is given. An NQR line leaves out the hyperfine field of that order, which would split it.", "The remaining notes are on the crystal's structure and ground state.", "r²SCAN can give a metal moments that are too large, or that the real one lacks, and can choose the wrong order."], "caution": "Some of these results are doubtful; see the notes after them.", "values": {"sites": {"Rb": {"Vzz_1e21_V_per_m2": 3.51, "asymmetry": 0.06, "Vzz_axis": "along b", "isotope": "87Rb", "quadrupole_coupling_size_MHz": 11.3, "highest_NQR_line_MHz": 5.67}, "O": {"Vzz_1e21_V_per_m2": 18.9, "asymmetry": 0.7, "isotope": "17O", "quadrupole_coupling_size_MHz": 11.7, "highest_NQR_line_MHz": 3.25}}}, "structure": {"cell": {"a": 7.799, "b": 6.169, "c": 7.866}, "sites": [["Rb", "4a", 0, 0, 0], ["O", "16g", 0.1935, 0.1525, 0.3078]], "relaxed_in": "r²SCAN", "starting_structure": "a calculated one from the Alexandria database"}, "ground_state": {"method": "r²SCAN", "program": "dft", "energy_above_hull_meV_per_atom": 0, "magnetic_order": "ferromagnetic", "kind_of_order_is_decided_in_this_method": false}, "notes_on_the_results": {"notes": ["Among the atoms of Rb, Vzz lies along 2 different directions.", "At O, a coarser mesh of k-points may change the gradient by up to a quarter, or by 0.04 × 10²¹ V/m² where it is small.", "The remaining notes are on the crystal's structure and ground state.", "The crystal's relaxation began in space group P2_1/c with 10 atoms in the primitive cell, and ended within 0.03 Å of the higher symmetry of space group Cmce.", "The magnetic order is undecided, since the lowest states are too close to rank with confidence.", "The crystal's O₂ or O₃ groups have unpaired electrons, which r²SCAN spreads into a band. The superoxides of K, Rb and Cs are really insulators (Kováčik et al., 2012, arXiv:1206.1423), and this crystal may well be one too."]}, "run_times": {"this_property": ["r²SCAN single point with electric field gradients, 2 runs (10 atoms, spin-polarised): 95 s (952 k-points) and 2.6 min (2,028 k-points) on 16 vCPUs (Intel Xeon)."]}}